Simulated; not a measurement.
{"formula": "Sr2VN3", "space_group": "Cmce", "property": "spin–orbit splittings at the band edges", "method": {"name": "r²SCAN with spin–orbit coupling", "program": "dft", "known_error": "In our tests on 11 semiconductors with no atom heavier than tellurium, r²SCAN's split-off energies were typically 5% under the measured ones (in Carrier and Wei, arXiv:cond-mat/0403409), while its gaps are usually too narrow, and its spin splittings have had only one test against measurement (Sakano et al., arXiv:1205.3005)."}, "notes": ["The bands, and so the gap, were made self-consistent with spin–orbit coupling, with no atom moved.", "The crystal has an inversion, which with time reversal keeps every level twofold, so no band's spins are split.", "The remaining notes are on the crystal's structure and ground state.", "The gap in r²SCAN is typically 20 to 30% too narrow, by our tests."], "structure": {"cell": {"a": 5.702, "b": 11.004, "c": 12.299}, "sites": [["Sr", "8f", 0, 0.0532, 0.1456], ["Sr", "8f", 0, 0.1391, 0.5775], ["V", "8f", 0, 0.2475, 0.3363], ["N", "8e", 0.25, 0.2872, 0.25], ["N", "8f", 0, 0.0893, 0.3664], ["N", "8f", 0, 0.1605, 0.9536]], "relaxed_in": "r²SCAN", "starting_structure": "a guess, made by putting other elements into another crystal's structure, and relaxing or resizing it with learned potentials"}, "values": {"r²SCAN_gap_without_the_coupling_eV": 1.83, "r²SCAN_gap_with_the_coupling_eV": 1.83, "valence_top_at": "Γ", "conduction_bottom_at": "Γ", "valence_spin_splitting_meV": 0, "valence_spin_splitting_coefficient_α_eV_Å": 0, "conduction_spin_splitting_meV": 0, "conduction_spin_splitting_coefficient_α_eV_Å": 0}, "ground_state": {"method": "r²SCAN", "program": "dft", "energy_above_hull_meV_per_atom": 0, "magnetic_order": "none"}, "notes_on_the_results": {"notes": ["Without the coupling, neither edge is a threefold level that lies clear of the other bands, so no split-off energy is given."]}, "run_times": {"this_property": ["r²SCAN+SOC single point with band energies (24 atoms, 24 k-points, with a search for the band edges over many further k-points): 45 s on 16 vCPUs (AMD EPYC)."]}}